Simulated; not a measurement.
{"formula": "ZnVO3", "space_group": "P-1", "property": "refractive index and optical absorption", "method": {"name": "r²SCAN+U by independent particles, moved to HSE06's gap, without excitons, local fields, phonons or spin–orbit coupling", "program": "dft", "known_error": "We have no test on magnets, and in our tests on 54 other crystals with direct gaps over 1.2 eV, it missed the refractive index measured below the gap by 3% on average."}, "notes": ["The onsets share the error of HSE06's gap. In our tests on seven magnetic oxides of Ti or V, HSE06's gap was 0.9 to 2.2 eV wider than the measured one.", "Coordinates of k are in the reciprocal axes of the conventional cell.", "The remaining notes are on the crystal's structure and ground state.", "r²SCAN+U can choose the wrong magnetic order, or give one to a crystal that really has none.", "A U can give moments to a compound with one d electron that really has none, as it does the metal SrVO₃, and VO₂, whose ions really pair.", "With a U, an order of the d orbitals can distort a crystal far more than it really does."], "caution": "Some of these results are doubtful; see the notes after them.", "values": {"refractive_index_at_long_wavelengths": 2.24, "electronic_permittivity": 5.04, "refractive_index_at_589_nm": 2.35, "refractive_index_at_589_nm_by_polarisation": {"at 23° from c": 2.2, "at 16° from b": 2.29, "at 24° from a": 2.54}, "birefringence_at_long_wavelengths": 0.292, "birefringence_at_589_nm": 0.34, "abbe_number": 13, "onset_of_direct_absorption_at_1_per_μm_eV": 2.86, "onset_above_band_gap_eV": 0.12, "onset_of_direct_absorption_at_10_per_μm_eV": 3.19, "direct_absorption_at_589_nm_per_μm": 0, "efficiency_of_an_ideal_solar_cell_0.5_μm_thick_by_direct_absorption_percent": 5.9}, "structure": {"cell": {"a": 4.925, "b": 5.081, "c": 5.422, "alpha": 96.04, "beta": 113.23, "gamma": 117.38}, "sites": [["Zn", "2i", 0.2326, 0.1368, 0.3906], ["V", "2i", 0.3058, 0.6642, 0.9563], ["O", "2i", 0.1335, 0.4384, 0.2168], ["O", "2i", 0.242, 0.2747, 0.754], ["O", "2i", 0.4864, 0.0783, 0.2212]], "relaxed_in": "r²SCAN+U (U = 1 eV on V)", "starting_structure": "a calculated one from the Open Quantum Materials Database"}, "ground_state": {"method": "r²SCAN+U", "program": "dft", "energy_above_hull_meV_per_atom": 16, "magnetic_order": "ferromagnetic", "kind_of_order_is_decided_in_this_method": false}, "notes_on_the_results": {"notes": ["Every transition is moved up by 1.55 eV, which makes the least direct gap 2.84 eV, as in HSE06. The band gap in HSE06 is 2.74 eV, and without phonons nothing is absorbed between the two.", "The transition across r²SCAN+U's least direct gap, at a point near k = (−0.33, 0.45, 0.32), is weak: its Kane energy 2|p|²/m is 0.07 eV, as a mean over polarisations. No transition at that point up to 3.0 eV higher has a mean Kane energy of 1 eV.", "Some polarisation reaches 1 per μm at 2.84 eV, and at 2.93 eV all of them do, a spread of 0.09 eV. The first polarisation lies at 54° from c and the last at 30° from b, 79° apart.", "Up to 10 eV, the mean ε₂, smoothed, has peaks of 1.9 at 3.4 eV, 6.2 at 5.7 eV and 7.0 at 8.4 eV.", "Sunlight (AM1.5G) offers 3.6 mA/cm² above the band gap of 2.74 eV, of which a film 500 nm thick on a mirror, with no reflection at its front, absorbs 2.7 by direct transitions. With only the radiative loss of a perfect absorber with that gap, a film's efficiency would be 5.9%. That is as uncertain as the absorption near the edge.", "The shift exceeds the gap that it corrects, so the strength of the absorption near the edge is uncertain. Where that absorption is strong, the index is uncertain too, even at long wavelengths. In a magnet one shift for all transitions is crude, and those within an ion's own shell, which colour many such crystals, are missing.", "The remaining notes are on the crystal's structure and ground state.", "The crystal's relaxation began in space group R-3 with 10 atoms in the primitive cell, and didn't keep that symmetry.", "Another structure of this formula, one built by analogy with a form of MgVO₃, in space group Cmcm, lies 11 meV per atom below the crystal.", "The magnetic order is undecided, since the lowest states are too close to rank with confidence."]}, "run_times": {"this_property": ["HSE06 single point with band energies (10 atoms, 80 k-points, bands at 11 k-points, spin-polarised): 29 s on 16 vCPUs (AMD EPYC).", "r²SCAN+U single point with independent-particle optics, 2 runs (10 atoms, 384 k-points, spin-polarised): 41 s (1 k-point for the optics, 23 empty bands) and 6.0 min (36 empty bands) on 16 vCPUs (AMD EPYC).", "Together these used 1.9 vCPU-hours."]}}